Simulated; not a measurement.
{"formula": "MgSeO3·2H2O", "space_group": "P2_1/c", "property": "infrared spectrum", "method": {"name": "r²SCAN, from the harmonic vibrations at Γ and the Born charges", "program": "dft", "known_error": "In our tests of r²SCAN on 200 measured infrared and Raman lines of 41 crystals, half of the frequencies were within 1.6% and nine in ten within 7%, soft ones worst, but no intensity was compared with a measurement."}, "notes": ["By symmetry, the optical modes are 33Ag + 33Bg, seen in Raman spectra alone; and 32Au + 31Bu, seen in infrared spectra alone.", "Only a few kinds of bond are examined in naming a mode's motion, so it may also stretch others.", "The lines are at their harmonic, transverse frequencies. Stability away from Γ wasn't calculated. Intensities are areas, averaged over directions and for a mole of the formula as it's written. A relative one has the largest as 100, and is null where symmetry forbids the line. Brackets give the direction of the field that is absorbed. Only the main shares of the kinetic energy are given.", "Harmonic stretches of bonds to H lie several per cent above the real ones.", "The remaining notes are on the crystal's structure and ground state.", "The gap in r²SCAN is typically 20 to 30% too narrow, by our tests."], "values": {"infrared_active_lines": 63, "strongest_line_cm-1": 3389, "its_intensity_km_per_mol": 1483, "total_intensity_km_per_mol": 9233, "highest_polar_longitudinal_frequency_cm-1": 3620, "lines": [{"frequency_cm-1": 82, "symmetry": "Ag", "relative_intensity": null, "raman_active": true, "kinetic_energy": "Se 52%, O 37%", "motion": "shifts SeO₃ groups"}, {"frequency_cm-1": 85, "symmetry": "Au (∥ b)", "relative_intensity": 0, "raman_active": false, "kinetic_energy": "O 45%, Se 40%", "motion": "shifts SeO₃ groups"}, {"frequency_cm-1": 99, "symmetry": "Ag", "relative_intensity": null, "raman_active": true, "kinetic_energy": "Se 49%, O 42%", "motion": "shifts SeO₃ groups"}, {"frequency_cm-1": 106, "symmetry": "Bg", "relative_intensity": null, "raman_active": true, "kinetic_energy": "O 48%, Se 45%", "motion": "shifts SeO₃ groups"}, {"frequency_cm-1": 112, "symmetry": "Bu (⊥ b)", "relative_intensity": 0, "raman_active": false, "kinetic_energy": "Se 61%, O 35%", "motion": "shifts SeO₃ groups"}, {"frequency_cm-1": 115, "symmetry": "Bg", "relative_intensity": null, "raman_active": true, "kinetic_energy": "O 47%, Se 46%", "motion": "shifts SeO₃ groups"}, {"frequency_cm-1": 122, "symmetry": "Au (∥ b)", "relative_intensity": 0, "raman_active": false, "kinetic_energy": "O 51%, Se 47%", "motion": "shifts SeO₃ groups"}, {"frequency_cm-1": 127, "symmetry": "Ag", "relative_intensity": null, "raman_active": true, "kinetic_energy": "Se 60%, O 37%", "motion": "shifts SeO₃ groups"}, {"frequency_cm-1": 132, "symmetry": "Bg", "relative_intensity": null, "raman_active": true, "kinetic_energy": "Se 51%, O 43%", "motion": "shifts SeO₃ groups"}, {"frequency_cm-1": 139, "symmetry": "Bu (⊥ b)", "relative_intensity": 0, "raman_active": false, "kinetic_energy": "O 81%", "motion": "shifts H₂O groups"}, {"frequency_cm-1": 142, "symmetry": "Au (∥ b)", "relative_intensity": 1, "raman_active": false, "kinetic_energy": "O 60%, Se 28%"}, {"frequency_cm-1": 143, "symmetry": "Ag", "relative_intensity": null, "raman_active": true, "kinetic_energy": "O 78%"}, {"frequency_cm-1": 146, "symmetry": "Bg", "relative_intensity": null, "raman_active": true, "kinetic_energy": "O 65%, Se 32%"}, {"frequency_cm-1": 157, "symmetry": "Au (∥ b)", "relative_intensity": 0, "raman_active": false, "kinetic_energy": "O 75%", "motion": "shifts H₂O groups"}, {"frequency_cm-1": 158, "symmetry": "Bu (⊥ b)", "relative_intensity": 0, "raman_active": false, "kinetic_energy": "O 86%", "motion": "turns SeO₃ groups"}, {"frequency_cm-1": 161, "symmetry": "Bu (⊥ b)", "relative_intensity": 0, "raman_active": false, "kinetic_energy": "O 63%, Mg 19%"}, {"frequency_cm-1": 164, "symmetry": "Ag", "relative_intensity": null, "raman_active": true, "kinetic_energy": "O 80%", "motion": "shifts H₂O groups"}, {"frequency_cm-1": 173, "symmetry": "Ag", "relative_intensity": null, "raman_active": true, "kinetic_energy": "O 79%"}, {"frequency_cm-1": 175, "symmetry": "Bg", "relative_intensity": null, "raman_active": true, "kinetic_energy": "O 65%, Mg 16%"}, {"frequency_cm-1": 175, "symmetry": "Au (∥ b)", "relative_intensity": 0, "raman_active": false, "kinetic_energy": "O 75%", "motion": "shifts H₂O groups"}, {"frequency_cm-1": 191, "symmetry": "Bg", "relative_intensity": null, "raman_active": true, "kinetic_energy": "O 78%"}, {"frequency_cm-1": 193, "symmetry": "Ag", "relative_intensity": null, "raman_active": true, "kinetic_energy": "O 71%, Mg 16%"}, {"frequency_cm-1": 194, "symmetry": "Bu (⊥ b)", "relative_intensity": 3, "raman_active": false, "kinetic_energy": "O 79%", "motion": "shifts H₂O groups"}, {"frequency_cm-1": 199, "symmetry": "Ag", "relative_intensity": null, "raman_active": true, "kinetic_energy": "O 85%", "motion": "shifts H₂O groups"}, {"frequency_cm-1": 201, "symmetry": "Au (∥ b)", "relative_intensity": 0, "raman_active": false, "kinetic_energy": "O 69%, Se 20%"}, {"frequency_cm-1": 205, "symmetry": "Bg", "relative_intensity": null, "raman_active": true, "kinetic_energy": "O 62%, Mg 25%"}, {"frequency_cm-1": 208, "symmetry": "Au (∥ b)", "relative_intensity": 2, "raman_active": false, "kinetic_energy": "O 75%"}, {"frequency_cm-1": 214, "symmetry": "Bu (⊥ b)", "relative_intensity": 1, "raman_active": false, "kinetic_energy": "O 65%, Mg 20%"}, {"frequency_cm-1": 223, "symmetry": "Bg", "relative_intensity": null, "raman_active": true, "kinetic_energy": "O 76%"}, {"frequency_cm-1": 226, "symmetry": "Au (∥ b)", "relative_intensity": 0, "raman_active": false, "kinetic_energy": "O 61%, Mg 24%"}, {"frequency_cm-1": 233, "symmetry": "Bu (⊥ b)", "relative_intensity": 1, "raman_active": false, "kinetic_energy": "O 74%", "motion": "shifts H₂O groups"}, {"frequency_cm-1": 235, "symmetry": "Bg", "relative_intensity": null, "raman_active": true, "kinetic_energy": "O 86%", "motion": "shifts H₂O groups"}, {"frequency_cm-1": 236, "symmetry": "Ag", "relative_intensity": null, "raman_active": true, "kinetic_energy": "O 55%, Mg 37%"}, {"frequency_cm-1": 239, "symmetry": "Au (∥ b)", "relative_intensity": 0, "raman_active": false, "kinetic_energy": "O 82%"}, {"frequency_cm-1": 244, "symmetry": "Bg", "relative_intensity": null, "raman_active": true, "kinetic_energy": "O 54%, Mg 40%"}, {"frequency_cm-1": 244, "symmetry": "Bu (⊥ b)", "relative_intensity": 2, "raman_active": false, "kinetic_energy": "O 71%, Mg 18%", "motion": "shifts H₂O groups"}, {"frequency_cm-1": 254, "symmetry": "Bg", "relative_intensity": null, "raman_active": true, "kinetic_energy": "O 89%"}, {"frequency_cm-1": 258, "symmetry": "Ag", "relative_intensity": null, "raman_active": true, "kinetic_energy": "O 75%, Mg 17%"}, {"frequency_cm-1": 264, "symmetry": "Bu (⊥ b)", "relative_intensity": 1, "raman_active": false, "kinetic_energy": "O 78%"}, {"frequency_cm-1": 264, "symmetry": "Au (∥ b)", "relative_intensity": 1, "raman_active": false, "kinetic_energy": "O 84%", "motion": "shifts H₂O groups"}, {"frequency_cm-1": 266, "symmetry": "Ag", "relative_intensity": null, "raman_active": true, "kinetic_energy": "O 78%"}, {"frequency_cm-1": 278, "symmetry": "Ag", "relative_intensity": null, "raman_active": true, "kinetic_energy": "O 66%, Mg 30%"}, {"frequency_cm-1": 288, "symmetry": "Au (∥ b)", "relative_intensity": 2, "raman_active": false, "kinetic_energy": "O 71%, Mg 22%"}, {"frequency_cm-1": 288, "symmetry": "Bg", "relative_intensity": null, "raman_active": true, "kinetic_energy": "O 81%, Mg 16%"}, {"frequency_cm-1": 308, "symmetry": "Bu (⊥ b)", "relative_intensity": 11, "raman_active": false, "kinetic_energy": "O 58%, Mg 37%"}, {"frequency_cm-1": 312, "symmetry": "Au (∥ b)", "relative_intensity": 4, "raman_active": false, "kinetic_energy": "O 56%, Mg 38%", "motion": "stretches Mg–O"}, {"frequency_cm-1": 315, "symmetry": "Bg", "relative_intensity": null, "raman_active": true, "kinetic_energy": "Mg 60%, O 35%", "motion": "stretches Mg–O"}, {"frequency_cm-1": 337, "symmetry": "Bu (⊥ b)", "relative_intensity": 8, "raman_active": false, "kinetic_energy": "O 72%, Mg 23%"}, {"frequency_cm-1": 339, "symmetry": "Ag", "relative_intensity": null, "raman_active": true, "kinetic_energy": "O 62%, Mg 33%", "motion": "stretches Mg–O"}, {"frequency_cm-1": 350, "symmetry": "Bg", "relative_intensity": null, "raman_active": true, "kinetic_energy": "O 56%, Mg 39%", "motion": "stretches Mg–O"}, {"frequency_cm-1": 351, "symmetry": "Ag", "relative_intensity": null, "raman_active": true, "kinetic_energy": "Mg 61%, O 36%", "motion": "stretches Mg–O"}, {"frequency_cm-1": 352, "symmetry": "Bu (⊥ b)", "relative_intensity": 8, "raman_active": false, "kinetic_energy": "Mg 48%, O 40%", "motion": "stretches Mg–O"}, {"frequency_cm-1": 357, "symmetry": "Au (∥ b)", "relative_intensity": 2, "raman_active": false, "kinetic_energy": "Mg 48%, O 45%", "motion": "stretches Mg–O"}, {"frequency_cm-1": 368, "symmetry": "Bu (⊥ b)", "relative_intensity": 2, "raman_active": false, "kinetic_energy": "O 84%", "motion": "bends SeO₃ groups"}, {"frequency_cm-1": 376, "symmetry": "Ag", "relative_intensity": null, "raman_active": true, "kinetic_energy": "O 82%", "motion": "bends SeO₃ groups"}, {"frequency_cm-1": 379, "symmetry": "Au (∥ b)", "relative_intensity": 0, "raman_active": false, "kinetic_energy": "O 77%, Mg 17%", "motion": "bends SeO₃ groups"}, {"frequency_cm-1": 379, "symmetry": "Bg", "relative_intensity": null, "raman_active": true, "kinetic_energy": "O 80%", "motion": "bends SeO₃ groups"}, {"frequency_cm-1": 426, "symmetry": "Ag", "relative_intensity": null, "raman_active": true, "kinetic_energy": "O 86%", "motion": "bends SeO₃ groups"}, {"frequency_cm-1": 430, "symmetry": "Bu (⊥ b)", "relative_intensity": 6, "raman_active": false, "kinetic_energy": "O 78%, Mg 16%", "motion": "stretches Mg–O"}, {"frequency_cm-1": 435, "symmetry": "Au (∥ b)", "relative_intensity": 0, "raman_active": false, "kinetic_energy": "O 68%, Mg 24%", "motion": "stretches Mg–O"}, {"frequency_cm-1": 439, "symmetry": "Bg", "relative_intensity": null, "raman_active": true, "kinetic_energy": "O 83%", "motion": "bends SeO₃ groups"}, {"frequency_cm-1": 448, "symmetry": "Au (∥ b)", "relative_intensity": 2, "raman_active": false, "kinetic_energy": "O 70%, H 16%", "motion": "bends SeO₃ groups"}, {"frequency_cm-1": 457, "symmetry": "Bu (⊥ b)", "relative_intensity": 4, "raman_active": false, "kinetic_energy": "O 64%, Mg 22%", "motion": "stretches Mg–O"}, {"frequency_cm-1": 483, "symmetry": "Ag", "relative_intensity": null, "raman_active": true, "kinetic_energy": "O 54%, Mg 39%", "motion": "stretches Mg–O"}, {"frequency_cm-1": 483, "symmetry": "Bg", "relative_intensity": null, "raman_active": true, "kinetic_energy": "O 50%, Mg 43%", "motion": "stretches Mg–O"}, {"frequency_cm-1": 490, "symmetry": "Ag", "relative_intensity": null, "raman_active": true, "kinetic_energy": "O 74%", "motion": "bends SeO₃ groups"}, {"frequency_cm-1": 496, "symmetry": "Bg", "relative_intensity": null, "raman_active": true, "kinetic_energy": "O 77%", "motion": "bends SeO₃ groups"}, {"frequency_cm-1": 497, "symmetry": "Bu (⊥ b)", "relative_intensity": 12, "raman_active": false, "kinetic_energy": "O 64%, Mg 16%", "motion": "bends SeO₃ groups"}, {"frequency_cm-1": 508, "symmetry": "Au (∥ b)", "relative_intensity": 28, "raman_active": false, "kinetic_energy": "O 64%, Mg 20%", "motion": "bends SeO₃ groups"}, {"frequency_cm-1": 545, "symmetry": "Bu (⊥ b)", "relative_intensity": 10, "raman_active": false, "kinetic_energy": "H 80%", "motion": "turns H₂O groups"}, {"frequency_cm-1": 551, "symmetry": "Au (∥ b)", "relative_intensity": 4, "raman_active": false, "kinetic_energy": "H 74%, O 18%", "motion": "turns H₂O groups"}, {"frequency_cm-1": 572, "symmetry": "Bg", "relative_intensity": null, "raman_active": true, "kinetic_energy": "H 96%", "motion": "turns H₂O groups"}, {"frequency_cm-1": 585, "symmetry": "Ag", "relative_intensity": null, "raman_active": true, "kinetic_energy": "H 95%", "motion": "turns H₂O groups"}, {"frequency_cm-1": 653, "symmetry": "Bg", "relative_intensity": null, "raman_active": true, "kinetic_energy": "H 90%", "motion": "turns H₂O groups"}, {"frequency_cm-1": 658, "symmetry": "Ag", "relative_intensity": null, "raman_active": true, "kinetic_energy": "H 90%", "motion": "turns H₂O groups"}, {"frequency_cm-1": 660, "symmetry": "Bu (⊥ b)", "relative_intensity": 17, "raman_active": false, "kinetic_energy": "H 90%", "motion": "turns H₂O groups"}, {"frequency_cm-1": 665, "symmetry": "Au (∥ b)", "relative_intensity": 5, "raman_active": false, "kinetic_energy": "H 89%", "motion": "turns H₂O groups"}, {"frequency_cm-1": 695, "symmetry": "Au (∥ b)", "relative_intensity": 22, "raman_active": false, "kinetic_energy": "H 80%, O 18%", "motion": "turns H₂O groups"}, {"frequency_cm-1": 702, "symmetry": "Ag", "relative_intensity": null, "raman_active": true, "kinetic_energy": "O 63%, H 22%, Se 15%", "motion": "stretches Se–O antisymmetrically"}, {"frequency_cm-1": 704, "symmetry": "Bu (⊥ b)", "relative_intensity": 17, "raman_active": false, "kinetic_energy": "O 74%, Se 17%", "motion": "stretches Se–O antisymmetrically"}, {"frequency_cm-1": 712, "symmetry": "Au (∥ b)", "relative_intensity": 6, "raman_active": false, "kinetic_energy": "O 65%, H 19%, Se 16%", "motion": "stretches Se–O antisymmetrically"}, {"frequency_cm-1": 715, "symmetry": "Ag", "relative_intensity": null, "raman_active": true, "kinetic_energy": "H 70%, O 26%", "motion": "turns H₂O groups"}, {"frequency_cm-1": 726, "symmetry": "Bu (⊥ b)", "relative_intensity": 28, "raman_active": false, "kinetic_energy": "O 59%, H 28%", "motion": "stretches Se–O antisymmetrically"}, {"frequency_cm-1": 727, "symmetry": "Bg", "relative_intensity": null, "raman_active": true, "kinetic_energy": "O 51%, H 39%", "motion": "stretches Se–O antisymmetrically"}, {"frequency_cm-1": 732, "symmetry": "Au (∥ b)", "relative_intensity": 0, "raman_active": false, "kinetic_energy": "O 69%, H 18%", "motion": "stretches Se–O antisymmetrically"}, {"frequency_cm-1": 738, "symmetry": "Bg", "relative_intensity": null, "raman_active": true, "kinetic_energy": "H 51%, O 42%", "motion": "turns H₂O groups"}, {"frequency_cm-1": 744, "symmetry": "Ag", "relative_intensity": null, "raman_active": true, "kinetic_energy": "O 73%", "motion": "stretches Se–O antisymmetrically"}, {"frequency_cm-1": 747, "symmetry": "Bu (⊥ b)", "relative_intensity": 6, "raman_active": false, "kinetic_energy": "H 67%, O 26%", "motion": "turns H₂O groups"}, {"frequency_cm-1": 759, "symmetry": "Bg", "relative_intensity": null, "raman_active": true, "kinetic_energy": "H 48%, O 42%"}, {"frequency_cm-1": 767, "symmetry": "Ag", "relative_intensity": null, "raman_active": true, "kinetic_energy": "H 85%", "motion": "turns H₂O groups"}, {"frequency_cm-1": 779, "symmetry": "Au (∥ b)", "relative_intensity": 1, "raman_active": false, "kinetic_energy": "H 88%", "motion": "turns H₂O groups"}, {"frequency_cm-1": 788, "symmetry": "Bu (⊥ b)", "relative_intensity": 6, "raman_active": false, "kinetic_energy": "H 85%", "motion": "turns H₂O groups"}, {"frequency_cm-1": 813, "symmetry": "Au (∥ b)", "relative_intensity": 3, "raman_active": false, "kinetic_energy": "O 79%", "motion": "stretches Se–O symmetrically"}, {"frequency_cm-1": 823, "symmetry": "Bu (⊥ b)", "relative_intensity": 5, "raman_active": false, "kinetic_energy": "O 82%", "motion": "stretches Se–O symmetrically"}, {"frequency_cm-1": 826, "symmetry": "Ag", "relative_intensity": null, "raman_active": true, "kinetic_energy": "O 85%", "motion": "stretches Se–O symmetrically"}, {"frequency_cm-1": 828, "symmetry": "Bg", "relative_intensity": null, "raman_active": true, "kinetic_energy": "O 69%, H 22%", "motion": "stretches Se–O"}, {"frequency_cm-1": 829, "symmetry": "Bg", "relative_intensity": null, "raman_active": true, "kinetic_energy": "O 54%, H 37%", "motion": "stretches Se–O"}, {"frequency_cm-1": 858, "symmetry": "Bu (⊥ b)", "relative_intensity": 16, "raman_active": false, "kinetic_energy": "H 88%", "motion": "turns H₂O groups"}, {"frequency_cm-1": 886, "symmetry": "Au (∥ b)", "relative_intensity": 0, "raman_active": false, "kinetic_energy": "H 76%, O 20%", "motion": "turns H₂O groups"}, {"frequency_cm-1": 902, "symmetry": "Bg", "relative_intensity": null, "raman_active": true, "kinetic_energy": "H 87%", "motion": "turns H₂O groups"}, {"frequency_cm-1": 915, "symmetry": "Ag", "relative_intensity": null, "raman_active": true, "kinetic_energy": "H 88%", "motion": "turns H₂O groups"}, {"frequency_cm-1": 942, "symmetry": "Ag", "relative_intensity": null, "raman_active": true, "kinetic_energy": "H 93%", "motion": "turns H₂O groups"}, {"frequency_cm-1": 944, "symmetry": "Bg", "relative_intensity": null, "raman_active": true, "kinetic_energy": "H 92%", "motion": "turns H₂O groups"}, {"frequency_cm-1": 949, "symmetry": "Bu (⊥ b)", "relative_intensity": 2, "raman_active": false, "kinetic_energy": "H 96%", "motion": "turns H₂O groups"}, {"frequency_cm-1": 954, "symmetry": "Au (∥ b)", "relative_intensity": 0, "raman_active": false, "kinetic_energy": "H 95%", "motion": "turns H₂O groups"}, {"frequency_cm-1": 1624, "symmetry": "Bu (⊥ b)", "relative_intensity": 6, "raman_active": false, "kinetic_energy": "H 94%", "motion": "bends H₂O groups"}, {"frequency_cm-1": 1628, "symmetry": "Au (∥ b)", "relative_intensity": 7, "raman_active": false, "kinetic_energy": "H 94%", "motion": "bends H₂O groups"}, {"frequency_cm-1": 1637, "symmetry": "Ag", "relative_intensity": null, "raman_active": true, "kinetic_energy": "H 94%", "motion": "bends H₂O groups"}, {"frequency_cm-1": 1649, "symmetry": "Bg", "relative_intensity": null, "raman_active": true, "kinetic_energy": "H 94%", "motion": "bends H₂O groups"}, {"frequency_cm-1": 1653, "symmetry": "Au (∥ b)", "relative_intensity": 4, "raman_active": false, "kinetic_energy": "H 95%", "motion": "bends H₂O groups"}, {"frequency_cm-1": 1658, "symmetry": "Ag", "relative_intensity": null, "raman_active": true, "kinetic_energy": "H 94%", "motion": "bends H₂O groups"}, {"frequency_cm-1": 1659, "symmetry": "Bg", "relative_intensity": null, "raman_active": true, "kinetic_energy": "H 94%", "motion": "bends H₂O groups"}, {"frequency_cm-1": 1659, "symmetry": "Bu (⊥ b)", "relative_intensity": 2, "raman_active": false, "kinetic_energy": "H 94%", "motion": "bends H₂O groups"}, {"frequency_cm-1": 3196, "symmetry": "Ag", "relative_intensity": null, "raman_active": true, "kinetic_energy": "H 94%", "motion": "stretches O–H"}, {"frequency_cm-1": 3202, "symmetry": "Bu (⊥ b)", "relative_intensity": 55, "raman_active": false, "kinetic_energy": "H 94%", "motion": "stretches O–H"}, {"frequency_cm-1": 3212, "symmetry": "Au (∥ b)", "relative_intensity": 69, "raman_active": false, "kinetic_energy": "H 94%", "motion": "stretches O–H"}, {"frequency_cm-1": 3216, "symmetry": "Bg", "relative_intensity": null, "raman_active": true, "kinetic_energy": "H 94%", "motion": "stretches O–H"}, {"frequency_cm-1": 3382, "symmetry": "Au (∥ b)", "relative_intensity": 19, "raman_active": false, "kinetic_energy": "H 94%", "motion": "stretches O–H"}, {"frequency_cm-1": 3383, "symmetry": "Ag", "relative_intensity": null, "raman_active": true, "kinetic_energy": "H 94%", "motion": "stretches O–H"}, {"frequency_cm-1": 3388, "symmetry": "Bg", "relative_intensity": null, "raman_active": true, "kinetic_energy": "H 94%", "motion": "stretches O–H"}, {"frequency_cm-1": 3389, "symmetry": "Bu (⊥ b)", "relative_intensity": 100, "raman_active": false, "kinetic_energy": "H 94%", "motion": "stretches O–H"}, {"frequency_cm-1": 3414, "symmetry": "Ag", "relative_intensity": null, "raman_active": true, "kinetic_energy": "H 95%", "motion": "stretches O–H"}, {"frequency_cm-1": 3419, "symmetry": "Bu (⊥ b)", "relative_intensity": 7, "raman_active": false, "kinetic_energy": "H 94%", "motion": "stretches O–H"}, {"frequency_cm-1": 3421, "symmetry": "Bg", "relative_intensity": null, "raman_active": true, "kinetic_energy": "H 95%", "motion": "stretches O–H"}, {"frequency_cm-1": 3424, "symmetry": "Au (∥ b)", "relative_intensity": 43, "raman_active": false, "kinetic_energy": "H 94%", "motion": "stretches O–H"}, {"frequency_cm-1": 3597, "symmetry": "Au (∥ b)", "relative_intensity": 27, "raman_active": false, "kinetic_energy": "H 94%", "motion": "stretches O–H"}, {"frequency_cm-1": 3599, "symmetry": "Ag", "relative_intensity": null, "raman_active": true, "kinetic_energy": "H 94%", "motion": "stretches O–H"}, {"frequency_cm-1": 3607, "symmetry": "Bg", "relative_intensity": null, "raman_active": true, "kinetic_energy": "H 94%", "motion": "stretches O–H"}, {"frequency_cm-1": 3608, "symmetry": "Bu (⊥ b)", "relative_intensity": 29, "raman_active": false, "kinetic_energy": "H 94%", "motion": "stretches O–H"}]}, "structure": {"cell": {"a": 6.476, "b": 8.741, "c": 9.217, "beta": 125.24}, "sites": [["Mg", "4e", 0.1669, 0.1384, 0.0166], ["H", "4e", 0.0764, 0.1291, 0.6416], ["H", "4e", 0.298, 0.0688, 0.6294], ["H", "4e", 0.3137, -0.017, 0.2998], ["H", "4e", 0.435, 0.147, 0.3742], ["Se", "4e", 0.2336, 0.6538, 0.337], ["O", "4e", 0.0908, 0.6715, 0.7632], ["O", "4e", 0.136, 0.5942, 0.4652], ["O", "4e", 0.1607, 0.1422, 0.5818], ["O", "4e", 0.4116, 0.0645, 0.292], ["O", "4e", 0.4622, 0.2014, 0.0044]], "relaxed_in": "r²SCAN", "starting_structure": "a measured one from the Crystallography Open Database"}, "ground_state": {"method": "r²SCAN", "program": "dft", "energy_above_hull_meV_per_atom": 0, "magnetic_order": "none"}, "notes_on_the_results": {"notes": ["The Born charges, as means over directions and each element's atoms, are 2.23 for Mg, 0.61 for H, 2.43 for Se and −1.42 for O. A line's dipole needn't follow from the mean Born charges, since their principal values run from 0.24 to 1.39 for H, from 1.54 to 2.97 for Se and from −2.62 to −0.87 for O."]}, "run_times": {"this_property": ["r²SCAN DFPT Γ-point phonons, permittivity and Born charges with their ground state (44 atoms, 24 k-points, further k-points of its own for the field's response): 7 s on one H100 GPU."]}}